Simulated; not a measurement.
{"formula": "MgPd2Ga2", "space_group": "C2/c", "property": "electric field gradients and quadrupole couplings", "method": {"name": "r²SCAN", "program": "our DFT code", "known_error": "In our tests on 74 crystals, 83 quadrupole couplings of various elements lay typically 10% from the measured ones, and within 25% four times in five, though small ones can be far off."}, "notes": ["The gradients are for atoms at rest. Vzz is the tensor's principal value of largest size. A coupling is the size of eQVzz/h, for the isotope's tabulated quadrupole moment Q (Stone, IAEA, INDC(NDS)-0833, 2021).", "The gradient at Pd is what is left of large parts that cancel. In our repeats of gradients over 0.3 × 10²¹ V/m² that passed our other checks, our DFT code's and VASP's sizes differed by over a quarter at 3 of 36 sites of Pd and 12 of 55 of Pt."], "caution": "Some of these results are doubtful; see the notes after them.", "structure": {"cell": {"a": 7.482, "b": 6.486, "c": 6.8, "beta": 103.86}, "sites": [["Mg", "4e", 0, 0.1414, 0.25], ["Pd", "8f", 0.1541, 0.2239, 0.6607], ["Ga", "8f", 0.1693, 0.4351, 0.9825]], "relaxed_in": "r²SCAN", "starting_structure": "a calculated one from the Alexandria database"}, "values": {"sites": {"Mg": {"Vzz_1e21_V_per_m2": -1.39, "asymmetry": 0.14, "isotope": "25Mg", "quadrupole_coupling_size_MHz": 6.7, "highest_NQR_line_MHz": 2.0}, "Pd": {"Vzz_1e21_V_per_m2": -7.05, "asymmetry": 0.89, "isotope": "105Pd", "quadrupole_coupling_size_MHz": 113, "highest_NQR_line_MHz": 30.3}, "Ga": {"Vzz_1e21_V_per_m2": -4.8, "asymmetry": 0.95, "Vzz_axis": "at 16° to its shortest bond (to Pd)", "isotope": "69Ga", "quadrupole_coupling_size_MHz": 19.8, "highest_NQR_line_MHz": 11.3}}}, "ground_state": {"method": "r²SCAN", "program": "our DFT code", "energy_above_hull_meV_per_atom": 28, "magnetic_order": "none"}, "notes_on_the_results": {"notes": ["By Löwdin's projections, Ga's p orbital along the axis of Vzz holds 0.87 electrons, and the two across it 0.78 each on average. These counts move charge from anions to cations, so they compare only between sites with like neighbours, and to about 0.03 electron. In our tests an imbalance of under 0.2 electron followed the gradient poorly.", "At Mg and Pd, a coarser mesh of k-points may change the gradient by up to a quarter, or by 0.04 × 10²¹ V/m² where it is small.", "Where the asymmetry is near 1, Vzz's sign and axis say little."]}, "run_times": {"this_property": ["Our DFT code, r²SCAN single point with electric field gradients, 2 runs (10 atoms): 20 s (1,200 k-points) and 33 s (2,688 k-points) on 16 vCPUs (AMD EPYC).", "Our DFT code, r²SCAN single point (10 atoms, 605 k-points): 20 s on 16 vCPUs (AMD EPYC).", "Together these used 19 vCPU-minutes."]}}